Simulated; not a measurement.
{"series": "A molecule parts over two of the surface's atoms (the etchant: HF; the proton's relay: none; the surface: bare monoclinic HfO₂(-111); the atoms to which its halves are drawn: Hf and O; the earlier steps' gas: HF)", "what_changes": "the number of earlier steps on that atom", "about": "These values are gathered from the members' own records, and the series may have further members that aren't given here. A pair of members is compared in the methods that have both. The methods disagree on it if two put it in opposite orders, each by more than any stated margin, and it's otherwise too close to tell if one is within that margin. Signs are counted likewise. A percentage is null where the mean size is within the margin. Agreement between methods doesn't show that they're right.", "quantities": [{"quantity": "the adsorption energy, in eV", "methods_and_checks": ["Plane-wave PAW DFT on slabs in the DFT code, with no zero-point terms. A learned potential proposed the structures, r²SCAN+rVV10 converged them, and any other method is a single point on those. This sort of step hasn't been checked against measurements. Where 17 saddles from the same search were set against experiments, mostly for small molecules on silicon and metals, r²SCAN+rVV10's energy from the gas was off by 0.38 eV on average (70% of their mean size), and too low in 16. RPBE has no dispersion term, so can put a state that dispersion binds, as it does a large adsorbed molecule, far too high. The methods' agreement is therefore also counted without it."], "members": [{"member": "0", "r²SCAN+rVV10": -0.4, "HSE06-D3(BJ)": -0.28, "rev-vdW-DF2": -0.26, "RPBE": 0.1, "ωB97M-V": -0.3}, {"member": "1", "note": "Its own record lists a doubt. Its path starts with one bond already parted, for which no saddle was located. In its path's product the new halogen lies nearer to a second cation, Hf98.", "r²SCAN+rVV10": -1.29, "HSE06-D3(BJ)": -1.13, "rev-vdW-DF2": -1.11, "RPBE": -0.65, "ωB97M-V": -1.21}, {"member": "2", "note": "Its own record lists a doubt.", "HSE06-D3(BJ)": -1.18, "rev-vdW-DF2": -1.07, "RPBE": -0.75, "ωB97M-V": -1.09}]}, {"quantity": "the reaction energy, in eV", "methods_and_checks": ["Plane-wave PAW DFT on slabs in the DFT code, with no zero-point terms. A learned potential proposed the structures, r²SCAN+rVV10 converged them, and any other method is a single point on those. This sort of step hasn't been checked against measurements. Where 17 saddles from the same search were set against experiments, mostly for small molecules on silicon and metals, r²SCAN+rVV10's energy from the gas was off by 0.38 eV on average (70% of their mean size), and too low in 16. RPBE has no dispersion term, so can put a state that dispersion binds, as it does a large adsorbed molecule, far too high. The methods' agreement is therefore also counted without it."], "members": [{"member": "0", "note": "Its path ends as F (on 1 Hf) + H (on 1 O).", "r²SCAN+rVV10": -2.23, "HSE06-D3(BJ)": -2.11, "rev-vdW-DF2": -1.96, "RPBE": -1.48, "ωB97M-V": -2.23}, {"member": "1", "note": "Its own record lists a doubt. Its path ends as *HfF–F + H (on 1 O), where F111 is shared with Hf98. It's to the lowest product found, which is at another bond or site than the path. The path's own is -1.54 eV in r²SCAN+rVV10. The lowest product also has Hf98–F109 formed, which its energy includes. The lowest product found is another form of *HfF–F + H (on 1 O). ", "r²SCAN+rVV10": -1.92, "HSE06-D3(BJ)": -1.71, "rev-vdW-DF2": -1.62, "RPBE": -1.07, "ωB97M-V": -1.93}], "agreement": {"margin": 0.03, "all methods but RPBE": {"on_each_member's_sign": {"agree": 2, "disagree": 0}, "on_each_pair's_order": {"agree": 1, "disagree": 0}}, "all methods": {"on_each_member's_sign": {"agree": 2, "disagree": 0}, "on_each_pair's_order": {"agree": 1, "disagree": 0}}, "HSE06-D3(BJ) against r²SCAN+rVV10": {"on_each_member's_sign": {"agree": 2, "disagree": 0}, "on_each_pair's_order": {"agree": 1, "disagree": 0}, "mean_difference": 0.165, "mean_absolute_difference_as_percent_of_the_mean_size": 8.0, "mean_absolute_difference_in_changes_between_members_as_percent_of_their_mean_size": 29.0}, "rev-vdW-DF2 against r²SCAN+rVV10": {"on_each_member's_sign": {"agree": 2, "disagree": 0}, "on_each_pair's_order": {"agree": 1, "disagree": 0}, "mean_difference": 0.285, "mean_absolute_difference_as_percent_of_the_mean_size": 13.7, "mean_absolute_difference_in_changes_between_members_as_percent_of_their_mean_size": 9.7}, "ωB97M-V against r²SCAN+rVV10": {"on_each_member's_sign": {"agree": 2, "disagree": 0}, "on_each_pair's_order": {"agree": 1, "disagree": 0}, "mean_difference": -0.005, "mean_absolute_difference_as_percent_of_the_mean_size": 0.2, "mean_absolute_difference_in_changes_between_members_as_percent_of_their_mean_size": 3.2}, "RPBE against r²SCAN+rVV10": {"on_each_member's_sign": {"agree": 2, "disagree": 0}, "on_each_pair's_order": {"agree": 1, "disagree": 0}, "mean_difference": 0.8, "mean_absolute_difference_as_percent_of_the_mean_size": 38.6, "mean_absolute_difference_in_changes_between_members_as_percent_of_their_mean_size": 32.3}}}]}